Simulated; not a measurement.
{"formula": "CdSc2S4", "space_group": "Fd-3m", "property": "relaxed structure and ground state", "method": {"name": "r²SCAN", "program": "ABINIT 10.8.3", "in_general": "The crystal is relaxed with density functional theory in ABINIT, a plane-wave PAW code, using r²SCAN, a meta-GGA functional, with spin. DFT starts from a learned potential's guess (PET-MAD or PET-OMat) where that lies near the starting structure, and from the starting structure too where the guess goes far. A few collinear magnetic orders are tried wherever a moment survives, and the relaxation keeps the starting symmetry unless such an order lowers it. All this is at 0 K, for perfectly ordered crystals, without zero-point energy, spin–orbit coupling, a Hubbard U or long-range dispersion forces. ABINIT's PAW files are the JTH set, which was made with PBE."}, "structure": {"origin_choice": 2, "cell": {"a": 10.78}, "sites": [["Cd", "8a", 0.125, 0.125, 0.125], ["Sc", "16d", 0.5, 0.5, 0.5], ["S", "32e", 0.2603, 0.2603, 0.2603]], "relaxed_in": "r²SCAN", "starting_structure": "a calculated one from the Materials Project", "before_relaxation": {"space_group": "Fd-3m", "origin_choice": 2, "cell": {"a": 10.79}, "sites": [["Cd", "8a", 0.125, 0.125, 0.125], ["Sc", "16d", 0.5, 0.5, 0.5], ["S", "32e", 0.2603, 0.2603, 0.2603]]}}, "values": {"volume_Å3_per_atom": 22.37, "density_g_per_cm3": 3.51, "formation_energy_eV_per_atom": -1.83, "band_gap_eV": 1.36, "least_direct_gap_eV": 1.36, "magnetic_order": "none"}, "notes_on_the_results": {"notes": ["Relaxed CdSc₂S₄: space group Fd-3m, 14 atoms in the primitive cell, 22.37 Å³ per atom, 3.51 g/cm³", "Neighbours: Cd has 4 S at 2.53 Å [CdS₄ tetrahedron]. Sc has 6 S at 2.59 Å [ScS₆ octahedron, angles 85 to 95°]. S has 1 Cd at 2.53 Å and 3 Sc at 2.59 Å. The shortest Sc–Sc distance is 3.81 Å.", "Formation energy: −1.830 eV per atom, from hcp Cd (space group P6_3/mmc), hcp Sc (space group P6_3/mmc, ferromagnetic in r²SCAN, unlike the real metal; the moments lower it by about 40 meV per atom) and orthorhombic S₈ (space group Fddd).", "Magnetism: no moments survive from a start with parallel spins.", "Band gap (r²SCAN): 1.36 eV, direct, at Γ."]}, "run_times": {"this_calculation": ["ABINIT, r²SCAN single point, 2 runs (14 atoms): 2.6 min (16 k-points, spin-polarised, light settings) and 2.9 min (4×4×4 k-mesh) on 16 vCPUs (AMD EPYC).", "The learned potential PET-OMat, finite-difference Hessian to precondition DFT's relaxation (14 atoms): 13 s on 4 vCPUs (Intel Xeon).", "ABINIT, r²SCAN relaxation (14 atoms, 16 k-points, 3 steps): 5.4 min on 16 vCPUs (AMD EPYC).", "ABINIT, r²SCAN single point with band energies (14 atoms, 3×3×3 k-mesh, bands at 22 k-points): 5.0 min on 16 vCPUs (AMD EPYC).", "Together these used 4.3 vCPU-hours."]}}